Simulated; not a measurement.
{"step": "MoO2F2* → MoO2F* + F*", "covered_by": "F*, 12 in the cell, or 10.7 a nm²", "face": "Mo(110)", "about": "Part of a network of reactions for the thermal atomic layer deposition of Mo on itself. The slab was cut from the crystal at rev-vdW-DF2's lattice (a = 3.149 Å), and is 6.7 Å thick, with its lowest 50% of atoms held. In rev-vdW-DF2's tests of this slab with Cl, CO and an adatom, a finer k-mesh than the energies' moved an energy of adsorption by up to 0.03 eV (1.5%), a wider cell (where the site was the same) by 0.02 eV (0.8%), and more held layers by 0.02 eV (0.9%), where the percentages are of those energies' mean size. ", "method": "Plane-wave PAW DFT in our DFT code. rev-vdW-DF2 made the structures and vibrations, from starts that learned potentials proposed, and r²SCAN+rVV10, optB88-vdW and RPBE are single points on those structures. optB88-vdW is close kin to rev-vdW-DF2, so their agreement shows little. RPBE has no dispersion, so it binds large fragments too weakly, to the slab and to each other. A star marks what is adsorbed. Energies are electronic, with no zero-point energy unless they say so. PET-MAD ran with D3 dispersion. The slab is Mo64, with its lowest 32 atoms held, in a cell of 1.12 nm² by 22.5 Å, with a dipole correction. Its k-mesh is 2×2 shifted for structures and 3×3 for energies, which are extrapolated from a Gaussian smearing of 0.2 eV. Each energy had a search for lower electronic states. rev-vdW-DF2's also tested for a magnet, and the other methods have spin only where it found one. In a bond or a structure the slab's atoms are marked (s) and the layer's (l), and z is from the slab's highest atom under the layer alone. Atoms count as bonded within 1.22 times the sum of their covalent radii plus 0.1 Å, and hollows of different stacking aren't told apart. Wavenumbers are with the slab held still, so by the reduced mass the stretch of a bond to one of its atoms is too low, by up to about half where that atom is much the lighter. The layer is held still too, so the stretch of a heavy atom's bond to one of its light atoms can be several times too low. The layer's copies are spectators, and whatever the equation names is added to them. Every structure has that same count, which stay whole on the slab but are arranged anew, and its energy is taken against the layer alone, as its own search arranged it, which needn't be the lowest way. What is added can squeeze the spectators into the rest of a small cell, which can cost more than on a wide face at this coverage. Only a metal atom that is added, bare or in a complex, may bond to spectators, and not if one of its ligands is their like. Any other bond to one counts as another species, and so as another step. Whether such a layer would form, or last at a process's temperature, isn't tested here. Each reactant and product is at its lowest found, in a cell of its own with the whole layer. But MoO2F2* was sought by landing the free molecule, so a lower form may lie behind a barrier. A path may pass through such a form, and the values still count from the given one.", "the_layer_alone_in_rev-vdW-DF2": {"copies_by_their_bonds": {"F to 3 Mo": 8, "F to 2 Mo": 4}}, "search": "The learned potential PET-MAD began 18 scans and 40 guesses with the bonds half made, tried tops in 64 further arrangements of the spectators, and refined the lowest. DFT tried 3 of its lowest paths, and a lower one may exist. Moves between sites, of the spectators too, are taken to be faster than the step.", "known_errors": ["Against 15 barriers of small molecules on Ru, Rh, Ir and NiAl, derived from measurements (three are those of functionals that match molecular beams, one of them RPBE), the mean absolute error was 0.41 eV (46% of the mean size) in rev-vdW-DF2, 0.50 (55%) in r²SCAN+rVV10, 0.35 (39%) in optB88-vdW and 0.16 (18%) in RPBE. On average rev-vdW-DF2 put the 7 from the gas 0.56 eV (77%) too low, the 5 splittings on the surface 0.29 eV (31%) too low and the 3 recombinations 0.28 eV (22%) too high. In rev-vdW-DF2, 29 differences between them of over 0.2 eV (0.87 on average) were 58% off, and 86% had the right sign. So rev-vdW-DF2 missed our pass mark (0.2 eV and 25%, with differences under 50% off and 85% right in sign). RPBE met it. Trends between faces are barely tested. No measured case had a halogen, a precursor or a large ligand, or was on Mo or a silicide.", "In all 26 whole reactions that were checked against tabulated enthalpies (of metal halides, carbonyls and RuO₄), all four methods put the way from the gaseous precursor to the film too far uphill, by a mean 1.6 to 1.9 eV a molecule (47% to 57% of the mean size). Their spread doesn't show this error, and how it's shared among the steps is unknown.", "That check is of clean faces. Among spectators only two values were checked, water's binding among O on Ru and CO's barrier to burning among O on Rh (with 0.44 of a layer, against the measured 0.5), and the mean absolute error was 0.18 eV (20% of the mean size) in rev-vdW-DF2, 0.33 (37%) in r²SCAN+rVV10, 0.18 (21%) in optB88-vdW and 0.27 (30%) in RPBE. These are too few for a pass.", "A lower arrangement may exist. A fragment that is no step's reactant has seldom had such a start.", "Of 161 random states and tops on covered faces, a search twice as long from another seed found one lower by over 0.1 eV for 29 (18%), by 1.12 eV at most, and only a higher one for 25. It found one for 1 of the 2 that had none.", "In 14 random cases with no spin in the narrower cells, VASP's r²SCAN+rVV10 gave the saddles' heights over their two ends within 0.008 eV of this program's on average (1.0% of their mean size), and 0.04 eV at worst."], "top_above_the_reactants_eV": {"covered": {"rev-vdW-DF2": 0.13, "r²SCAN+rVV10": -0.04, "optB88-vdW": 0.13, "RPBE": 0.25, "range": "0.29 eV, 211% of their mean size (0.17 eV without RPBE)"}, "clean": {"rev-vdW-DF2": 0.45, "r²SCAN+rVV10": 0.43, "optB88-vdW": 0.42, "RPBE": 0.48}}, "top_above_the_free_molecule_eV": {"covered": {"rev-vdW-DF2": -2.95, "r²SCAN+rVV10": -3.66, "optB88-vdW": -2.94, "signs": "agree"}, "clean": {"rev-vdW-DF2": -3.6, "r²SCAN+rVV10": -4.11, "optB88-vdW": -3.66, "RPBE": -2.03}}, "rise_of_the_top_from_the_clean_face_eV": {"rev-vdW-DF2": 0.66, "optB88-vdW": 0.73, "signs": "agree"}, "entrance": "PET-MAD pressed the molecule through the layer onto the slab and lifted it off in several ways, and DFT relaxed only the highest point of the lowest one or two, with the height of its centre held and springs that keep its bonds from stretching far, which can raise it. A point whose layer then moved by over 0.8 Å is passed over, so the easiest way in may be lower. It lay 3.2 Å from the slab, and at -0.17 eV against the free molecule in rev-vdW-DF2. So no clear barrier over the gas was seen, but the potential may hide one further in. The layer moved by up to 0.8 Å in that relaxation, so a point further in may lie higher.", "rates": {"about": "By transition-state theory, at kT/h over the highest in free energy of the top and the two sides, with no tunnelling, diffusion or count of equivalent paths. Where two fragments meet, a constant is per site, and is to be multiplied by both coverages. The adsorbate's atoms vibrate harmonically on a rigid slab, with imaginary modes and those under 50 cm⁻¹ raised to that, which understates the entropy of what is loosely bound. They leave out the layer's own vibrations and the entropy of its arrangements. The products apart have no energy here, so no rise to them is counted.", "°C": [200, 300, 400], "forward": {"rev-vdW-DF2_zero_point_change_to_the_top_eV": -0.01, "rev-vdW-DF2_prefactor_over_the_top_at_300_°C_per_s": "2.5e+12", "log10_rate_constant_per_s": {"rev-vdW-DF2": [11.2, 11.4, 11.5], "r²SCAN+rVV10": [12.9, 12.8, 12.8], "optB88-vdW": [11.2, 11.4, 11.5], "RPBE": [9.8, 10.3, 10.6], "range": [3.1, 2.5, 2.2], "range_without_RPBE": [1.7, 1.4, 1.3]}}, "from_the_gas": {"about": "Of an ideal gas that is trapped at every collision, and then either leaves or takes this step, on 15 sites a nm². It assumes a free way to where the path begins, which may be a ready hole in the layer, so the real chance may be orders of magnitude lower.", "collisions_per_site_and_s_at_10_Pa": [6300.0, 5700.0, 5300.0], "log10_chance_per_collision_if_the_way_in_is_free": {"rev-vdW-DF2": [0.0, 0.0, 0.0], "r²SCAN+rVV10": [0.0, 0.0, 0.0], "optB88-vdW": [0.0, 0.0, 0.0], "RPBE": [0.0, 0.0, 0.0], "range": [0.0, 0.0, 0.0], "range_without_RPBE": [0.0, 0.0, 0.0]}}}, "in_rev-vdW-DF2": {"apart": {"MoO2F2*": "Mo to 4 Mo; O to 3 Mo (×2)", "F*": "F to 3 Mo"}, "along_the_path": {"before": {"eV_against_the_top_on_the_structures_mesh": -0.03, "parting_Mo1–F2_Å": 2.71, "bonded": "Mo to 4 Mo; F to 2 Mo; O to 3 Mo (×2)"}, "top": {"eV_against_the_top_on_the_structures_mesh": 0.0, "parting_Mo1–F2_Å": 2.93, "bonded": "Mo to 4 Mo; F to 2 Mo; O to 3 Mo; O to 2 Mo"}, "after": {"eV_against_the_top_on_the_structures_mesh": -0.02, "parting_Mo1–F2_Å": 2.98, "bonded": "Mo to 4 Mo; F to 2 Mo; O to 3 Mo; O to 2 Mo"}}, "at_the_top": {"bonds_to_the_slab_Å": {"Mo1–Mo(s)": [2.55, 2.64, 2.94, 2.96], "F2–Mo(s)": [2.12, 2.13], "O4–Mo(s)": [2.07, 2.17, 2.25], "O5–Mo(s)": [2.09, 2.1]}, "own_bonds_Å": {"Mo1–F3": 1.86, "Mo1–O4": 2.01, "Mo1–O5": 1.96}, "bader_charge_e": -1.93, "bader_charges_e": {"Mo1": 1.4, "F2": -0.66, "F3": -0.58, "O4": -1.06, "O5": -1.02}, "work_function_eV": {"the_layer_alone": 5.59, "with_it": 5.92}, "wavenumbers_cm-1": "79 89 121 151 165 194 277 302 380 389 414 435 528 552 664", "to_the_nearest_spectators_Å": ["F2–F(l) 2.58", "O4–F(l) 2.61", "F2–F(l) 2.69"], "structure_Å": "Mo1 0.00 0.00 1.91; F2 0.87 2.78 1.65; F3 -1.00 0.61 3.36; O4 0.26 -1.89 1.28; O5 1.88 0.36 1.51; Mo(s) -1.73 1.42 0.01; Mo(s) -0.86 -1.04 -0.24; Mo(s) 1.01 1.48 -0.03; Mo(s) 2.01 -1.15 0.06; Mo(s) 0.23 4.03 0.07; Mo(s) 0.06 -3.57 -0.09; F(l) -1.68 3.06 1.40; F(l) 2.81 -2.32 1.66; F(l) -0.02 5.32 1.66"}}, "notes": ["Where a top lies below the reactants or the products, the barrier is only the rise to the higher of those."], "doubts": ["Some of these results are doubtful; see the notes after them."], "notes_on_the_results": {"doubts": ["On PET-MAD 37 of 112 starts of MoO2F2* on the clean face broke up, so it may split as it lands. Its state is only the lowest that stayed whole.", "On a rigid slab the saddle has no imaginary mode, so its lowest one is left out of the rates."]}, "run_times": ["a search for a fragment's layers with the learned potential PET-MAD (90 atoms): 5,253 s on 16 vCPUs (AMD EPYC).", "anneals by molecular dynamics, and relaxations with a learned potential, and not DFT (76 atoms): 202 s on one shared H100.", "relaxations with a learned potential, and not DFT (76 atoms): 2 s on one shared H100.", "rev-vdW-DF2 relaxation of a slab in our DFT code, 5 runs (76 atoms): 44 to 301 s each on 16 vCPUs (AMD EPYC, Intel Xeon).", "rev-vdW-DF2 single point on a slab in our DFT code, with a search for lower electronic states, 3 runs (76 to 81 atoms): 23 to 336 s each on 16 vCPUs (AMD EPYC).", "a search for a fragment's poses with the learned potential PET-MAD (69 atoms): 888 s on 16 vCPUs (AMD EPYC).", "a search for a step's saddles with the learned potential PET-MAD, 2 runs (69 to 81 atoms): 640 to 812 s each on 16 vCPUs (AMD EPYC, Intel Xeon).", "a search for a fragment's poses among spectators with the learned potential PET-MAD (81 atoms): 566 s on 16 vCPUs (AMD EPYC).", "rev-vdW-DF2 search for a saddle and its ends in our DFT code, with the learned potential PET-MAD choosing the steps, 3 runs (81 atoms): 282 to 4,363 s each on 16 vCPUs (AMD EPYC).", "r²SCAN+rVV10 single point on a slab in our DFT code, with a search for lower electronic states, 2 runs (76 to 81 atoms): 183 to 611 s each on 16 vCPUs (Intel Xeon).", "optB88-vdW single point on a slab in our DFT code, with a search for lower electronic states, 2 runs (76 to 81 atoms): 45 to 219 s each on 16 vCPUs (AMD EPYC, Intel Xeon).", "RPBE single point on a slab in our DFT code, with a search for lower electronic states, 2 runs (76 to 81 atoms): 31 to 99 s each on 16 vCPUs (AMD EPYC, Intel Xeon).", "rev-vdW-DF2 force constants of an adsorbate by finite differences in our DFT code (81 atoms): 512 s on 16 vCPUs (AMD EPYC)."]}